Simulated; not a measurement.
{"formula": "CaScTe2", "space_group": "R-3m", "property": "orbital make-up of the electronic states", "method": {"name": "r²SCAN+rVV10, with Löwdin's projections of the states", "program": "our DFT code", "known_error": "In our tests on 61 crystals, our DFT code and VASP agreed within 0.05 eV on a centre and 1 point on a share nine times in ten, but another choice of orbitals often changes a share by 10 to 60% of itself, and typically moves a centre by 0.1 eV, or by 0.3 for an early metal's d and 0.7 for a metal's p."}, "notes": ["Our DFT code projects the states on free atoms' orbitals, made orthogonal by Löwdin's method, and our own script averages over energy, so counts and shares are approximate.", "A shell's centre is the mean energy of the middle 80% of its filled states, over all its element's atoms, and its marks are the means around their 10% and 90% points. Its count includes its share of the bonds, so a formally empty shell has one too.", "Energies are from the Fermi level, and states are counted down to −17 eV. A shell may have gaps between its marks, so its centre is a mean and needn't be a level. Weight in a distant band can pull a mark far out, and the centre too.", "Densities of states are of both spins, and are converged to about 5%, except beside narrow peaks and in dips. Those at the Fermi level are averaged over about 0.1 eV, so beside a steep edge they take in its tail.", "The rest of the states lies in shells that aren't named, such as most elements' outer s, or in no orbital, as between the atoms. Most metals' empty p shells aren't projected on, so their neighbours' counts and shares take in part of that weight.", "The empty d shell of Ca is projected on for the shares, and not for the counts.", "The d shells of Ca and Sc are wide enough to take in part of the neighbours' states, so their weight in the filled states and at the Fermi level can be too high.", "These states are calculated without spin–orbit coupling, which would split Te 5p."], "structure": {"cell": {"a": 4.263, "c": 21.383}, "sites": [["Ca", "3a", 0, 0, 0], ["Sc", "3b", 0, 0, 0.5], ["Te", "6c", 0, 0, 0.2442]], "relaxed_in": "r²SCAN+rVV10", "starting_structure": "a calculated one from the Alexandria database"}, "values": {"filled_shells": {"Sc 3d": {"electrons_per_atom": 1.9, "centre_eV": -2.77, "lower_mark_eV": null, "upper_mark_eV": -0.1}, "Te 5s": {"electrons_per_atom": 1.8, "centre_eV": -12.58, "lower_mark_eV": -13.0, "upper_mark_eV": -12.1}, "Te 5p": {"electrons_per_atom": 5.0, "centre_eV": -4.21, "lower_mark_eV": -5.6, "upper_mark_eV": -3.1}}, "states_at_the_fermi_level_per_eV_per_atom": 0.56, "mean_states_per_eV_per_atom_in_ranges_from_the_fermi_level": {"−1.5 to 0 eV": 0.17, "−0.3 to 0 eV": 0.46, "0 to 0.3 eV": 0.7, "0 to 1.5 eV": 1.18}, "shares_at_the_fermi_level_percent": {"Sc 3d": 74, "Ca 3d": 13, "Te 5p": 5, "the rest": 8}, "states_at_the_fermi_level_per_eV_per_atom_of_its_element": {"Ca 3d": 0.29, "Sc 3d": 1.67, "Te 5s": 0.004, "Te 5p": 0.057}}, "ground_state": {"method": "r²SCAN+rVV10", "program": "our DFT code", "energy_above_hull_meV_per_atom": 64, "magnetic_order": "none"}, "notes_on_the_results": {"notes": ["Part of Sc 3d lies far down, among the s bands, which pull its lower mark down to −7.4 eV, so that isn't given as a value.", "Within 1.5 eV of the Fermi level the density of states, per eV and atom and averaged over about 0.1 eV, is highest (2.45) at +1.05 eV. Unaveraged, it is under 0.002, as in a gap or a very light band, from about −2.02 to −1.02 eV."]}, "run_times": {"this_property": ["Our DFT code, r²SCAN+rVV10 single point with density of states, 2 runs (4 atoms, 10×10×10 k-mesh, 18×18×18 k-mesh for the density of states): 16 s each on 16 vCPUs (AMD EPYC).", "Of these, the runs added for the analysis of the shells (methods run: r²SCAN+rVV10) used 4.3 vCPU-minutes.", "Of these, the runs added for the analysis of the Fermi level (methods run: r²SCAN+rVV10) used 4.3 vCPU-minutes.", "A calculation may also rest on runs that weren't added for it."]}}